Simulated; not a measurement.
{"formula": "K2SrThTe4", "space_group": "P2/m", "property": "effective masses", "method": {"name": "r²SCAN+rVV10 without spin–orbit coupling or phonons, as the bare bands' conductivity masses, averaged over each edge's carriers at 300 K", "program": "The DFT code and BoltzTraP2 26.3.1", "known_error": "We have no test on the bands of thorium, whose masses depend strongly on the functional."}, "notes": ["A carrier's mass is the harmonic mean over directions.", "The distance to the next band is the least at one k-point, among the states within 0.1 eV of the edge.", "In reality an actinide's 5f bands are much changed by spin–orbit coupling and by correlation, which are left out, so the figures for any edge that is made of them are only a rough guide.", "The remaining notes are on the crystal's structure and ground state.", "The gap in r²SCAN+rVV10 is typically 20 to 30% too narrow, by our tests.", "With spin–orbit coupling a gap in r²SCAN+rVV10 is usually too narrow, so it needn't be nearer the real one than the gap without."], "values": {"electron_mass_mₑ": 0.76, "electron_masses_by_direction_mₑ": {"along b": 0.43, "along [101]": 0.69, "at 2° from [10−1]": 4.8}, "electron_density_of_states_mass_mₑ": 1.0, "effective_density_of_conduction_states_at_300_K_per_cm3": 2.6e+19, "conduction_bottom_at": "Γ", "distance_to_the_next_conduction_band_eV": 0.78, "hole_mass_mₑ": 0.77, "hole_masses_by_direction_mₑ": {"along b": 0.36, "at 7° from a": 1.2, "at 7° from the normal to the ab plane": 2.9}, "hole_density_of_states_mass_mₑ": 0.97, "effective_density_of_valence_states_at_300_K_per_cm3": 2.4e+19, "valence_top_at": "Γ", "distance_to_the_next_valence_band_eV": 0.07}, "structure": {"cell": {"a": 8.111, "b": 4.674, "c": 8.499, "beta": 108.22}, "sites": [["K", "1a", 0, 0, 0], ["K", "1e", 0.5, 0.5, 0], ["Sr", "1f", 0, 0.5, 0.5], ["Th", "1g", 0.5, 0, 0.5], ["Te", "2m", 0.2577, 0, 0.7208], ["Te", "2n", 0.2741, 0.5, 0.2818]], "relaxed_in": "r²SCAN+rVV10", "starting_structure": "a calculated one from the Alexandria database"}, "ground_state": {"method": "r²SCAN+rVV10", "program": "dft", "energy_above_hull_meV_per_atom": 9, "magnetic_order": "none"}, "run_times": {"this_property": ["r²SCAN+rVV10 single point with band energies (8 atoms, 32 k-points, bands at 52 k-points): 25 s on 4 vCPUs (Intel Xeon).", "r²SCAN+rVV10 single point with band energies, 5 runs (8 atoms, 32 k-points): from 11 s (bands at 213 k-points) to 22 s (bands at 257 k-points) on 16 vCPUs (Intel Xeon), summing to 92 s.", "BoltzTraP2, band interpolation and Boltzmann transport (8 atoms, 6 bands, 754 irreducible k-points): 28 s on 4 vCPUs (AMD EPYC).", "Together these used 28 vCPU-minutes."]}}